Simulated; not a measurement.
{"material": "amorphous SiO₂/largely crystalline HfO₂ with an oxide layer of 75% Tc and 25% Ba", "family": "dipole layers between amorphous silica and largely crystalline hafnia", "design": {"dopant": "Tc", "codopant": "Ba", "share": 25}, "added_cations_1e14_per_cm2": {"Ba": 1.81, "Tc": 5.44}, "method": "Learned potentials made this structure. NEP89 quenched the two films, and PET-MAD relaxed them, and then, with every mass set to 25 u, melted the middle of the stack at 5000 K, held it at 3200 K for 4.5 ps, cooled it to 1400 K in 9 ps and then to 100 K, and relaxed it. r²SCAN at 500 eV (PAW, Γ point, dipole correction) then relaxed it for up to 12 steps, towards 0.12 eV/Å. Atoms tagged 0 stayed where the potentials put them, and those tagged 2 moved as one body. The undoped stacks' and crystalline oxides' values were calculated beforehand in the DFT code, with the same PAW files. A threshold shift is the vacuum step of a blank, which is the same stack with a layer of HfO₂, less this stack's. In trials with Tc alone, no chain of bonds joined the silica to the hafnia in 8 of 11 cells. The shift of such a cell is that of two separate faces with the oxide between them, and not of a bonded gate stack.", "check_against_measurements": "This method missed its check: for six elements, differences between mean shifts were 0.32 V off, where 0.25 was allowed and predicting no change gives 0.44. That supports a large change's direction, and not its size. The other quantities are unchecked. No measured shift was compared for Ba. No measured shift was compared for Tc.", "limits": "There is no silicon channel, gate metal or fixed charge, and the layer was put at the interface by hand. The potentials have no explicit long-range electrostatics. PET-MAD's energies favour large dipoles more than r²SCAN's do, so it probably exaggerates differences between layers. The slab's free faces can set its gap. The melt's height is fixed by an assumed volume for each oxide, which the added thickness mostly repeats.", "note": "This is one small glass. Its step scatters from glass to glass by 0.6 to 1.2 V, depending on the layer, so only the mean of many is a prediction. A state's shares are as the DFT code divides it among the atoms, and another division would give other shares.", "zero_of_the_shifts": "The blank only adds HfO₂ to HfO₂, which should shift nothing, yet its vacuum step lies 0.26 ± 0.05 V from that of the stack with no layer, for an unknown cause. So the zero of these shifts is unsure by about that much, and those from the blank were mostly more negative than the measured ones.", "r2SCAN": {"vacuum_step_hafnia_less_silica_eV": -0.524, "slab_gap_eV": 1.841, "highest_filled_state_shares": {"O": 0.95, "Si": 0.0, "Hf": 0.05, "Tc": 0.0, "Ba": 0.0}, "lowest_empty_state_shares": {"O": 0.49, "Si": 0.0, "Hf": 0.01, "Tc": 0.49, "Ba": 0.01}, "threshold_shift_V": -0.224, "largest_force_left_eV_per_angstrom": 0.707, "dopants": {"Ba": {"effective_coordination_number": 6.11, "oxygen_bond_angstrom": 2.72, "share_of_its_oxygens_on_Si": 0.08, "share_of_its_oxygens_on_Hf": 0.15}, "Tc": {"effective_coordination_number": 3.96, "oxygen_bond_angstrom": 1.713, "share_of_its_oxygens_on_Si": 0.0, "share_of_its_oxygens_on_Hf": 0.29}}, "Si_O_Si_bridges": 48, "oxygens_on_one_Si": 0, "O_O_bonds": 0}, "structure_from_the_learned_potentials": {"cell_angstrom": [10.5, 10.5, 32.0], "elements": "O Si Si O Si Si O O O O O O O O Si Si O Si O O Si O Si O O O O O O O O O Si Si Si Si O Si O O O O O O O O O Si Si Si O O Si O Si Si Si O O Si O Si O O O O O O O O Si O O O O Hf O Hf Hf O O Hf O O Hf O O O O O O O O O Hf O O O O Hf Hf O Hf Hf Hf O O Hf O Hf O O Hf Hf Hf O Hf O Hf Hf O Hf O O O O O O O O O O O O Hf O O Hf O O Hf Hf O O O Tc O O O O O O O O O Tc O Tc O O O O O O Tc O Ba Tc O O Ba O Tc O O", "tags": "0011110101001001111010101000011110000011100111111000010001011110000010012121122121112112222211121212122112222122222112121111111221211112222112121111111111111111111111111111111", "positions_angstrom": [[3.792, 8.636, 7.817], [7.759, 6.128, 6.084], [9.753, 1.064, 9.528], [5.376, 9.468, 12.431], [0.02, 8.691, 9.065], [2.084, 9.48, 11.191], [2.529, 9.743, 5.888], [4.052, 5.266, 10.013], [0.84, 8.974, 7.691], [9.668, 7.333, 9.159], [9.82, 1.981, 8.219], [0.315, 0.647, 6.199], [1.025, 8.657, 10.326], [5.934, 2.507, 5.793], [5.158, 8.145, 8.558], [5.767, 0.482, 11.993], [8.087, 3.377, 11.964], [3.186, 1.161, 9.237], [4.523, 1.49, 12.332], [5.305, 6.587, 8.176], [0.786, 1.366, 12.061], [7.894, 6.068, 7.695], [4.813, 5.292, 11.451], [7.062, 10.428, 5.748], [6.512, 3.044, 9.828], [6.581, 5.103, 5.636], [7.075, 1.338, 7.946], [5.059, 8.904, 5.51], [7.426, 7.683, 5.675], [5.063, 8.288, 10.148], [3.034, 8.46, 11.962], [6.052, 0.513, 10.401], [7.448, 4.104, 10.658], [0.003, 4.905, 6.223], [1.467, 10.311, 6.972], [2.9, 5.617, 6.017], [6.392, 8.9, 7.815], [5.436, 4.038, 6.101], [4.078, 4.06, 12.227], [4.749, 6.705, 12.248], [8.523, 1.377, 10.502], [0.161, 3.307, 6.069], [8.515, 2.015, 5.897], [6.397, 5.178, 11.209], [1.327, 10.343, 12.378], [0.57, 1.403, 10.446], [3.147, 2.475, 10.222], [8.386, 1.802, 12.065], [6.096, 1.598, 9.193], [7.073, 1.446, 6.327], [10.377, 5.223, 7.822], [4.625, 1.343, 8.525], [3.629, 8.592, 6.181], [8.636, 4.87, 9.847], [6.535, 8.962, 6.176], [9.963, 1.967, 6.599], [4.356, 5.309, 8.441], [1.981, 2.361, 12.525], [9.2, 5.596, 5.502], [3.451, 2.614, 11.826], [3.033, 10.41, 10.272], [4.62, 8.226, 11.708], [9.58, 9.997, 9.201], [1.372, 5.433, 5.549], [4.016, 4.548, 5.43], [2.956, 5.472, 7.642], [5.168, 4.098, 7.716], [2.117, 0.875, 8.046], [9.831, 1.497, 12.774], [3.246, 7.139, 5.609], [9.157, 5.873, 8.674], [7.147, 0.986, 12.721], [4.273, 7.486, 26.57], [2.74, 8.062, 16.496], [0.775, 10.3, 26.525], [6.017, 0.085, 22.402], [4.299, 9.178, 22.899], [0.775, 3.68, 25.035], [4.275, 8.932, 25.048], [8.044, 7.882, 19.012], [6.027, 5.095, 24.554], [2.526, 5.282, 22.408], [4.278, 6.457, 22.654], [10.044, 7.689, 14.514], [4.274, 3.679, 25.038], [0.782, 6.447, 22.739], [8.284, 5.621, 13.725], [6.026, 10.345, 24.564], [0.774, 5.046, 26.51], [7.772, 10.299, 26.525], [7.777, 5.046, 26.51], [2.525, 5.094, 24.554], [7.795, 3.954, 22.89], [0.266, 1.617, 15.722], [2.56, 10.474, 22.483], [7.772, 2.242, 26.566], [2.502, 6.676, 20.924], [7.772, 7.486, 26.569], [6.056, 1.492, 20.854], [6.023, 6.342, 26.14], [7.759, 7.956, 21.245], [4.272, 2.24, 26.568], [0.775, 8.933, 25.051], [0.567, 2.84, 21.097], [7.759, 2.673, 21.248], [2.525, 2.565, 24.753], [9.525, 7.819, 24.759], [7.774, 8.933, 25.049], [9.523, 10.346, 24.569], [6.039, 5.386, 22.437], [6.023, 7.819, 24.758], [2.524, 10.346, 24.566], [9.524, 6.34, 26.14], [9.523, 1.098, 26.15], [2.524, 6.341, 26.14], [0.768, 9.219, 22.927], [9.502, 5.384, 22.439], [0.774, 2.242, 26.565], [9.53, 0.112, 22.397], [6.024, 1.094, 26.147], [9.518, 9.242, 20.982], [0.804, 7.896, 21.301], [9.688, 8.973, 17.049], [4.164, 1.228, 22.482], [0.699, 3.939, 22.845], [7.771, 6.511, 22.706], [6.06, 6.726, 20.836], [9.523, 2.567, 24.755], [4.278, 10.298, 26.522], [2.525, 9.172, 20.999], [4.275, 5.045, 26.511], [4.299, 3.946, 22.867], [9.442, 4.051, 20.878], [0.922, 2.516, 18.96], [4.291, 7.892, 21.185], [9.525, 5.094, 24.553], [6.022, 2.566, 24.754], [7.773, 3.681, 25.036], [2.525, 7.82, 24.758], [8.966, 3.762, 16.453], [4.392, 2.77, 21.154], [2.524, 1.096, 26.148], [7.77, 9.219, 22.89], [0.774, 7.486, 26.569], [7.589, 7.186, 15.9], [6.043, 2.113, 18.237], [0.643, 8.039, 19.137], [9.757, 6.291, 17.571], [2.353, 5.904, 18.209], [1.388, 10.356, 18.162], [4.716, 2.997, 18.972], [3.038, 1.748, 17.18], [7.607, 8.235, 13.275], [6.022, 9.204, 20.965], [7.756, 1.219, 22.696], [2.133, 1.326, 18.535], [6.134, 2.731, 16.665], [10.461, 3.348, 15.675], [10.406, 3.876, 14.077], [0.975, 1.22, 22.273], [3.071, 1.199, 20.016], [6.059, 4.009, 20.971], [1.248, 4.143, 16.425], [7.534, 2.684, 18.987], [9.646, 7.82, 18.294], [2.51, 3.718, 20.992], [7.197, 5.32, 17.717], [8.381, 7.181, 14.347], [5.834, 0.448, 18.17], [4.765, 6.121, 16.932], [1.034, 9.685, 15.225], [9.453, 1.541, 20.895], [3.479, 7.005, 17.646], [9.539, 6.761, 20.898], [4.131, 7.894, 19.001]]}, "structure_after_r2SCAN": {"cell_angstrom": [10.5, 10.5, 32.0], "elements": "O Si Si O Si Si O O O O O O O O Si Si O Si O O Si O Si O O O O O O O O O Si Si Si Si O Si O O O O O O O O O Si Si Si O O Si O Si Si Si O O Si O Si O O O O O O O O Si O O O O Hf O Hf Hf O O Hf O O Hf O O O O O O O O O Hf O O O O Hf Hf O Hf Hf Hf O O Hf O Hf O O Hf Hf Hf O Hf O Hf Hf O Hf O O O O O O O O O O O O Hf O O Hf O O Hf Hf O O O Tc O O O O O O O O O Tc O Tc O O O O O O Tc O Ba Tc O O Ba O Tc O O", "tags": "0011110101001001111010101000011110000011100111111000010001011110000010012121122121112112222211121212122112222122222112121111111221211112222112121111111111111111111111111111111", "positions_angstrom": [[3.792, 8.636, 7.817], [7.759, 6.128, 6.084], [9.783, 1.094, 9.553], [5.519, 9.423, 12.436], [0.045, 8.688, 9.086], [2.097, 9.493, 11.193], [2.529, 9.743, 5.888], [4.041, 5.271, 10.01], [0.84, 8.974, 7.691], [9.667, 7.342, 9.149], [9.82, 1.981, 8.219], [0.315, 0.647, 6.199], [1.086, 8.61, 10.324], [5.934, 2.507, 5.793], [5.158, 8.145, 8.558], [5.843, 0.46, 11.984], [8.046, 3.43, 11.997], [3.188, 1.158, 9.235], [4.553, 1.419, 12.318], [5.305, 6.587, 8.176], [0.813, 1.418, 12.062], [7.894, 6.068, 7.695], [4.824, 5.298, 11.434], [7.062, 10.428, 5.748], [6.494, 3.045, 9.851], [6.581, 5.103, 5.636], [7.075, 1.338, 7.946], [5.059, 8.904, 5.51], [7.426, 7.683, 5.675], [5.048, 8.294, 10.146], [3.099, 8.574, 12.042], [6.095, 0.495, 10.386], [7.447, 4.124, 10.657], [0.003, 4.905, 6.223], [1.467, 10.311, 6.972], [2.9, 5.617, 6.017], [6.392, 8.9, 7.815], [5.436, 4.038, 6.101], [4.173, 4.021, 12.208], [4.729, 6.706, 12.24], [8.559, 1.45, 10.516], [0.161, 3.307, 6.069], [8.515, 2.015, 5.897], [6.406, 5.238, 11.152], [1.32, 10.381, 12.332], [0.603, 1.463, 10.444], [3.191, 2.471, 10.216], [8.418, 1.864, 12.084], [6.099, 1.602, 9.196], [7.073, 1.446, 6.327], [10.377, 5.223, 7.822], [4.625, 1.343, 8.525], [3.629, 8.592, 6.181], [8.64, 4.843, 9.819], [6.535, 8.962, 6.176], [9.963, 1.967, 6.599], [4.356, 5.309, 8.441], [2.061, 2.348, 12.512], [9.2, 5.596, 5.502], [3.518, 2.586, 11.815], [3.043, 10.4, 10.25], [4.657, 8.236, 11.717], [9.637, 10.014, 9.265], [1.372, 5.433, 5.549], [4.016, 4.548, 5.43], [2.956, 5.472, 7.642], [5.168, 4.098, 7.716], [2.117, 0.875, 8.046], [9.877, 1.644, 12.779], [3.246, 7.139, 5.609], [9.157, 5.873, 8.674], [7.185, 1.02, 12.718], [5.182, 7.591, 26.333], [3.782, 8.153, 16.201], [1.685, 10.405, 26.288], [6.925, 0.192, 22.155], [5.205, 9.277, 22.656], [1.684, 3.786, 24.798], [5.185, 9.037, 24.811], [8.99, 8.006, 18.691], [6.937, 5.2, 24.316], [3.439, 5.37, 22.159], [5.181, 6.561, 22.41], [11.024, 7.951, 14.134], [5.184, 3.785, 24.8], [1.702, 6.55, 22.497], [9.36, 6.288, 12.58], [6.936, 10.45, 24.326], [1.684, 5.151, 26.273], [8.682, 10.405, 26.287], [8.686, 5.152, 26.273], [3.435, 5.199, 24.317], [8.707, 4.066, 22.654], [1.182, 1.785, 15.338], [3.468, 10.552, 22.254], [8.682, 2.347, 26.329], [3.407, 6.762, 20.673], [8.682, 7.592, 26.332], [6.978, 1.603, 20.623], [6.933, 6.447, 25.903], [8.675, 8.058, 21.012], [5.182, 2.345, 26.331], [1.684, 9.039, 24.813], [1.478, 2.944, 20.852], [8.672, 2.781, 21.016], [3.435, 2.671, 24.516], [10.434, 7.924, 24.521], [8.684, 9.038, 24.812], [10.433, 10.451, 24.331], [6.95, 5.494, 22.202], [6.933, 7.924, 24.52], [3.434, 10.452, 24.329], [10.433, 6.446, 25.903], [10.432, 1.204, 25.912], [3.434, 6.447, 25.903], [1.674, 9.312, 22.68], [10.411, 5.488, 22.204], [1.684, 2.347, 26.328], [10.444, 0.215, 22.15], [6.934, 1.2, 25.91], [10.426, 9.358, 20.73], [1.71, 7.989, 21.055], [10.569, 9.356, 16.798], [5.048, 1.323, 22.19], [1.617, 4.03, 22.602], [8.678, 6.624, 22.477], [6.975, 6.835, 20.602], [10.433, 2.672, 24.518], [5.188, 10.403, 26.285], [3.433, 9.277, 20.741], [5.185, 5.151, 26.273], [5.213, 4.045, 22.618], [10.364, 4.16, 20.644], [1.844, 2.539, 18.721], [5.199, 7.99, 20.945], [10.435, 5.199, 24.316], [6.932, 2.672, 24.517], [8.683, 3.786, 24.799], [3.435, 7.925, 24.521], [10.001, 3.817, 16.468], [5.32, 2.88, 20.894], [3.434, 1.202, 25.911], [8.687, 9.325, 22.644], [1.684, 7.591, 26.332], [8.525, 7.075, 15.154], [7.003, 2.311, 17.929], [1.514, 8.199, 18.85], [10.692, 6.653, 17.04], [3.251, 6.043, 17.928], [2.462, 10.46, 17.739], [5.674, 3.136, 18.711], [3.967, 2.032, 16.887], [8.682, 8.912, 12.999], [6.934, 9.314, 20.726], [8.669, 1.322, 22.458], [3.114, 1.451, 18.215], [7.107, 3.005, 16.386], [11.356, 3.505, 15.439], [11.02, 4.136, 13.912], [1.909, 1.309, 21.987], [4.109, 1.266, 19.629], [6.976, 4.118, 20.739], [2.222, 4.288, 16.035], [8.46, 2.852, 18.747], [10.564, 8.089, 17.928], [3.429, 3.8, 20.732], [8.226, 5.523, 17.302], [9.38, 7.549, 13.709], [6.824, 0.646, 17.798], [5.716, 6.154, 16.719], [2.089, 9.823, 15.015], [10.363, 1.65, 20.662], [4.437, 7.085, 17.387], [10.445, 6.868, 20.684], [5.062, 7.989, 18.741]]}, "run_times": ["melt and quench of 2 cells with the learned potential PET-MAD, 64 runs (175 atoms): 2,248 to 10,662 s each on 4 vCPUs (AMD EPYC, Intel Xeon).", "r²SCAN relaxation, 127 runs (175 atoms): 218 to 2,602 s each on 16 vCPUs (AMD EPYC, Intel Xeon).", "HSE06 single point, 2 runs (175 atoms): 895 to 1,028 s each on 16 vCPUs (AMD EPYC)."]}